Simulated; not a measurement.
{"formula": "Y6Ge2BiSe3", "space_group": "C2/m", "property": "Bader charges", "method": {"name": "r²SCAN+rVV10, with Bader's analysis of the density", "program": "our DFT code", "known_error": "In our tests on over 100 crystals, our DFT code's and VASP's mean charges of an element differed by 0.01 e in the median, and by about 0.3 e at most, in perchlorates, where our DFT code's match a calculation with all the electrons."}, "notes": ["A Bader charge is not an oxidation state: in a salt it's usually smaller, and in an alloy it also counts how the atoms share the space.", "Our own script averages the atoms' charges, and gives any maximum of the density on a bond between two like atoms of a non-metal or metalloid to those atoms.", "Electrons between the atoms, as in an electride, count as an atom's unless the density has a maximum there.", "The values leave out spin–orbit coupling."], "structure": {"cell": {"a": 18.166, "b": 4.168, "c": 8.364, "beta": 102.85}, "sites": [["Y", "4i", 0.1711, 0, 0.5761], ["Y", "4i", 0.1718, 0, 0.1014], ["Y", "4i", 0.4935, 0, 0.7362], ["Ge", "4i", 0.3328, 0, 0.6649], ["Bi", "2a", 0, 0, 0], ["Se", "2c", 0, 0, 0.5], ["Se", "4i", 0.3357, 0, 0.1663]], "relaxed_in": "r²SCAN+rVV10", "starting_structure": "a calculated one from the Alexandria database"}, "values": {"mean_charges_e": {"Y": 1.74, "Ge": -2.12, "Bi": -1.69, "Se": -1.51}, "mean_basin_volumes_Å3": {"Y": 16.3, "Ge": 35.0, "Bi": 40.0, "Se": 33.6}}, "ground_state": {"method": "r²SCAN+rVV10", "program": "our DFT code", "energy_above_hull_meV_per_atom": 37, "magnetic_order": "none"}, "run_times": {"this_property": ["Our DFT code, r²SCAN+rVV10 single point with Bader charges (12 atoms, 288 k-points): 14 s on 16 vCPUs (AMD EPYC)."]}}